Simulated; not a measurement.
{"formula": "TeO2", "space_group": "P4_12_12", "property": "relaxed structure and ground state", "method": {"name": "optB86b-vdW", "program": "VASP 6.6.1", "in_general": "The crystal is relaxed with density functional theory in VASP, a plane-wave PAW code, using optB86b-vdW, a nonlocal van der Waals functional, with spin. DFT starts from a learned potential's guess (PET-MAD or PET-OMat) where that lies near the starting structure, and from the starting structure too where the guess goes far. A few collinear magnetic orders are tried wherever a moment survives, and the relaxation keeps the starting symmetry unless such an order lowers it. All this is at 0 K, for perfectly ordered crystals, without zero-point energy, spin–orbit coupling or a Hubbard U. VASP gives the energies, forces and stresses, and our own optimiser moves the atoms and the cell, with the stress corrected for the finite cutoff."}, "values": {"volume_Å3_per_atom": 14.68, "density_g_per_cm3": 6.02, "formation_energy_eV_per_atom": -1.122, "band_gap_eV": 2.88, "least_direct_gap_eV": 2.98, "magnetic_order": "none"}, "structure": {"cell": {"a": 4.838, "c": 7.528}, "sites": [["Te", "4a", 0.0183, 0.0183, 0], ["O", "8b", 0.1388, 0.251, 0.1923]], "relaxed_in": "optB86b-vdW", "starting_structure": "a measured one from the Crystallography Open Database", "before_relaxation": {"space_group": "P4_12_12", "cell": {"a": 4.808, "c": 7.612}, "sites": [["Te", "4a", 0.0268, 0.0268, 0], ["O", "8b", 0.1386, 0.2576, 0.1862]]}}, "measured": ["Measured at an unlisted temperature: a = 4.808 Å and c = 7.612 Å (Journal of Physics C 21, 4611, 1988; COD 1530871). The relaxed volume is 0.1% larger. In the measured cell, the relaxed fractional coordinates put every atom within 0.06 Å of its measured place."], "notes_on_the_results": {"notes": ["Relaxed TeO₂: space group P4_12_12, 12 atoms in the primitive cell, 14.68 Å³ per atom, 6.02 g/cm³", "Neighbours: Te has 4 O (2 at 1.92 and 2 at 2.15 Å). O has 2 Te at 1.92 and 2.15 Å (138° apart).", "Formation energy: −1.122 eV per atom, from trigonal Te (space group P3_121) and O₂ molecules.", "Magnetism: no moments survive from a start with parallel spins.", "Band gap (optB86b-vdW): 2.88 eV, indirect, from a point near k = (0.36, 0.02, 0.17) to a point near k = (0.26, 0.26, 0). The least direct gap is 2.98 eV, at a point near k = (0.3, 0.22, 0). Here k is in the reciprocal axes of the conventional cell."]}, "run_times": {"this_calculation": ["VASP, optB86b-vdW single point, 2 runs (12 atoms): 23 s (36 k-points, spin-polarised, light settings) and 46 s (108 k-points) on 16 vCPUs.", "The learned potential PET-OMat, finite-difference Hessian to precondition DFT's relaxation (12 atoms): 8 s on 4 vCPUs (AMD EPYC).", "VASP, optB86b-vdW relaxation (12 atoms, 36 k-points, 4 steps): 1.7 min on 16 vCPUs (Intel Xeon).", "VASP, optB86b-vdW single point with band energies (12 atoms, 75 k-points, bands at 100 k-points): 79 s on 16 vCPUs (Intel Xeon).", "Together these used 67 vCPU-minutes."]}}